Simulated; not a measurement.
{"formula": "SrCuSb2", "space_group": "P4/nmm", "property": "Bader charges", "method": {"name": "r²SCAN+rVV10, with Bader's analysis of the density", "program": "our DFT code", "known_error": "In our tests on over 100 crystals, our DFT code's and VASP's mean charges of an element differed by 0.01 e in the median, and by about 0.3 e at most, in perchlorates, where our DFT code's match a calculation with all the electrons."}, "notes": ["Sites are numbered by element in the order of the structure's list, and are given only where an element's atoms differ by 0.05 e or more.", "A Bader charge is not an oxidation state: in a salt it's usually smaller, and in an alloy it also counts how the atoms share the space.", "Our own script averages the atoms' charges, and gives any maximum of the density on a bond between two like atoms of a non-metal or metalloid to those atoms.", "Electrons between the atoms, as in an electride, count as an atom's unless the density has a maximum there.", "The values leave out spin–orbit coupling."], "values": {"mean_charges_e": {"Sr": 1.38, "Cu": -0.09, "Sb": -0.64}, "charges_of_unlike_sites_e": {"Sb1": -0.54, "Sb2": -0.74}, "mean_basin_volumes_Å3": {"Sr": 19.4, "Cu": 15.6, "Sb": 34.3}}, "structure": {"origin_choice": 2, "cell": {"a": 4.4, "c": 10.706}, "sites": [["Sr", "2c", 0.25, 0.25, 0.2466], ["Cu", "2a", 0.75, 0.25, 0], ["Sb", "2b", 0.75, 0.25, 0.5], ["Sb", "2c", 0.25, 0.25, 0.8693]], "relaxed_in": "r²SCAN+rVV10", "starting_structure": "a calculated one from the Alexandria database"}, "ground_state": {"method": "r²SCAN+rVV10", "program": "our DFT code", "energy_above_hull_meV_per_atom": 26, "magnetic_order": "none"}, "run_times": {"this_property": ["Our DFT code, r²SCAN+rVV10 single point with Bader charges (8 atoms, 432 k-points): 24 s on 4 vCPUs (AMD EPYC)."]}}